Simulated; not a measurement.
{"formula": "SrPtWO6", "space_group": "P312", "property": "band gap under pressure", "method": {"name": "r²SCAN, from cells of slightly less and more volume with the shape and atoms relaxed, at 0 K", "program": "dft", "known_error": "In our tests of r²SCAN on nine mostly stiff crystals without moments, the gap's dE/d ln V was on average 1.0 eV from the measured one and its dE/dP 7 meV per GPa, though a soft crystal's error per GPa can be many times that."}, "notes": ["The slopes leave out spin–orbit coupling, which can change them.", "The remaining notes are on the crystal's structure and ground state.", "In our tests on compounds of Rh, Ir, Pd, Pt or Au with oxygen or a halogen, the gap in r²SCAN was typically 30 to 50% narrower than HSE06's, which may itself be too wide.", "With spin–orbit coupling a gap in r²SCAN is usually too narrow, so it needn't be nearer the real one than the gap without."], "caution": "Some of these results are doubtful; see the notes after them.", "structure": {"cell": {"a": 5.254, "c": 5.322}, "sites": [["Sr", "1a", 0, 0, 0], ["Pt", "1d", "1/3", "2/3", 0.5], ["W", "1f", "2/3", "1/3", 0.5], ["O", "6l", 0.3813, 0.0127, 0.2984]], "relaxed_in": "r²SCAN", "starting_structure": "a calculated one from the Alexandria database"}, "values": {"gap_slope_with_pressure_meV_per_GPa": 5.8, "gap_slope_with_log_volume_eV": -0.55, "least_direct_gap_slope_with_log_volume_eV": -0.58, "hydrostatic_bulk_modulus_GPa": 93.9}, "ground_state": {"method": "r²SCAN", "program": "dft", "energy_above_hull_meV_per_atom": 115, "band_gap_eV": 2.22, "band_gap_with_spin_orbit_eV": 1.96, "magnetic_order": "none"}, "notes_on_the_results": {"notes": ["With 2% less and more volume (steps of 0.02 in ln V), and the shape and atoms relaxed, the pressure changes by +1.97 and −1.79 GPa, which is a bulk modulus of 93.9 GPa. Each 1% of volume changes a by 0.14% and c by 0.72%.", "The r²SCAN gap changes by +10 meV when squeezed and by −12 meV when stretched, so dE/d ln V is −0.55 eV and dE/dP is 5.8 meV per GPa.", "The least direct gap changes by +10 meV when squeezed and by −13 meV when stretched, so its dE/d ln V is −0.58 eV and its dE/dP is 6.1 meV per GPa.", "A slope of under 1 eV in the volume is within the method's error, so even its sign is unsure."]}, "run_times": {"this_property": ["r²SCAN relaxation in a fixed cell, 5 runs (9 atoms, 7×7×7 k-mesh): from 5 s (1 step) to 14 s (4 steps) on 16 vCPUs (AMD EPYC), summing to 47 s.", "r²SCAN single point with band energies, 3 runs (9 atoms, 81 k-points, bands at 43 k-points): 10 to 12 s each on 4 vCPUs (AMD EPYC), summing to 34 s.", "Together these used 15 vCPU-minutes."]}}